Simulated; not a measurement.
{"formula": "CsNbF6", "space_group": "R-3", "property": "orbital make-up of the electronic states", "method": {"name": "r²SCAN, with Löwdin's projections of the states", "program": "our DFT code", "known_error": "In our tests on 61 crystals, our DFT code and VASP agreed within 0.05 eV on a centre and 1 point on a share nine times in ten, but another choice of orbitals often changes a share by 10 to 60% of itself, and typically moves a centre by 0.1 eV, or by 0.3 for an early metal's d and 0.7 for a metal's p."}, "notes": ["Our DFT code projects the states on free atoms' orbitals, made orthogonal by Löwdin's method, and our own script averages over energy, so counts and shares are approximate.", "A shell's centre is the mean energy of the middle 80% of its filled states, over all its element's atoms, and its marks are the means around their 10% and 90% points. Its count includes its share of the bonds, so a formally empty shell has one too.", "What a shell has below the lowest energy that is counted, as in the 2s bands of N, O and F, is left out, so its count can be short.", "Energies are from the valence-band top, and states are counted down to −12 eV, or −17 for Cs 5p. A shell may have gaps between its marks, so its centre is a mean and needn't be a level. Weight in a distant band can pull a mark far out, and the centre too.", "The shares of the highest filled and the lowest empty state are means over any states that are degenerate with them. Those within 0.3 eV can differ, since a flatter band nearby can outweigh that state.", "The rest of the states lies in shells that aren't named, such as most elements' outer s, or in no orbital, as between the atoms. Most metals' empty p shells aren't projected on, so their neighbours' counts and shares take in part of that weight.", "The empty d shell of Cs isn't projected on, so the other atoms' shares take in part of that weight.", "These states are calculated without spin–orbit coupling, which would split Cs 5p.", "The remaining notes are on the crystal's structure and ground state.", "The gap of a halide in r²SCAN is typically 25 to 35% too narrow, by our tests."], "values": {"filled_shells": {"Cs 5p": {"electrons_per_atom": 6.0, "centre_eV": -3.03, "lower_mark_eV": -3.5, "upper_mark_eV": -1.6}, "Nb 4d": {"electrons_per_atom": 2.2, "centre_eV": -2.6, "lower_mark_eV": -3.5, "upper_mark_eV": -2.0}, "F 2p": {"electrons_per_atom": 5.5, "centre_eV": -1.05, "lower_mark_eV": -2.9, "upper_mark_eV": -0.1}}, "shares_within_0.3_eV_of_the_valence_band_top_percent": {"F 2p": 99, "the rest": 1}, "shares_within_0.3_eV_of_the_conduction_band_bottom_percent": {"Nb 4d": 70, "F 2p": 24, "the rest": 6}, "shares_of_the_highest_filled_state_percent": {"F 2p": 98, "the rest": 2}, "shares_of_the_lowest_empty_state_percent": {"Nb 4d": 70, "F 2p": 23, "the rest": 7}}, "structure": {"cell": {"a": 7.869, "c": 8.106}, "sites": [["Cs", "3a", 0, 0, 0], ["Nb", "3b", 0, 0, 0.5], ["F", "18f", 0.0502, 0.2162, 0.6381]], "relaxed_in": "r²SCAN", "starting_structure": "a measured one from the Crystallography Open Database"}, "ground_state": {"method": "r²SCAN", "program": "our DFT code", "energy_above_hull_meV_per_atom": 0, "magnetic_order": "none"}, "notes_on_the_results": {"notes": ["The highest energy at which Cs 5p holds most of the states is −3.17 eV, with no empty range between that and the next filled states."]}, "run_times": {"this_property": ["Our DFT code, r²SCAN single point with density of states (8 atoms, 5×5×5 k-mesh, 11×11×11 k-mesh for the density of states): 8 s on 16 vCPUs (AMD EPYC)."]}}